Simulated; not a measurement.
{"property": "binding of a point defect to a dislocation", "host": "Ge", "host_structure": "diamond-cubic", "dislocation": "perfect screw dislocation", "burgers_vector": "1/2⟨110⟩, 4.02 Å long", "line": "⟨110⟩", "form": "glide set, reconstructed with a double period, which in r²SCAN lies 0.06 eV/Å above the lowest form found", "defect": "B in place of Ge", "series": ["Substitutes for Ge, and its vacancy, at the perfect screw dislocation (glide set) in Ge, by defect", "B in place of Ge at the dislocations of Ge, by dislocation", "Substitutional B at the perfect screw dislocation (glide set) in diamond-cubic elements, by host"], "definition": "The defect's energy in the perfect crystal less that at its best place found at the core, each over the same cell without it, so that a positive value means attraction. The defect is defined by the atoms added and removed, and may take any shape. The main value has the Fermi level 48% of the way up each method's own gap, which is about as near to the middle as the clean cores stay neutral in HSE06, and on each side the charge that HSE06 makes stable there, among those found. The cores' own bands keep their filling.", "cell": "A periodic cell of 576 atoms, 16.1 Å long along the line, has two straight dislocations of opposite sign. Each lies 20 Å from the nearest other, and the cell was strained to cancel its mean stress, except along the line. They were begun undissociated, and the cell is too small for widely split partials. One dislocation takes the defect.", "method": "Plane-wave PAW DFT in our DFT code, at 0 K, with no vibrations or spin–orbit coupling. Every run has a cutoff of 330 eV (the middle of its fade, and below the program's default for many elements), with our DFT code's larger frozen core for Ge, and Gaussian smearing of 0.01 eV. r²SCAN relaxed the structures, at its own lattice. The values in HSE06 and a dielectric-dependent r²SCAN hybrid (5.6% exact exchange, which is 1/ε∞ in r²SCAN) are single points on those. Each supercell's energy follows our DFT code's search for lower electronic states, magnetic ones included. The reference is a perfect supercell of 576 atoms with the same length along the line. Forces are under 0.02 eV/Å, at the k-point (¼, ¼, ¼). Charged cells have Kumagai and Oba's correction, with r²SCAN's static permittivity (a mean of 17.7), and the two cells are aligned by the potential at the atoms farthest from the cores. A charge counts only where our own test finds its carriers bound to the defect, and not spread through the cell or along a core. A carrier that only a hybrid's own relaxation would trap is missed.", "search": "At the core the learned potential PET-MAD made 63 relaxations, from unlike sites and from random leaps. At each charge of the main search another learned potential relaxed 42 starts. DFT relaxed 13 structures: the lowest of those and some sites picked for their strain or bonding, and at other charges its own lowest and some with a bond opened. The perfect crystal was searched likewise, with 3 in DFT.", "known_errors": "This kind of calculation missed its small check against measurements. In Si, r²SCAN binds neutral O 44% and neutral B 90% more strongly than measured, and neutral Au 53% more weakly, though measurements average over sites. A weaker check of sites, mostly against images of nitride alloys, passed with 9 of 10: in eight cases in GaN, AlN and diamond (four from one experiment) r²SCAN puts the solute on the observed side of the core, as its size alone would, and in GaN it picks the dislocation that gathers more Al, but not the one that gathers more Mg. Binding energies in other hosts, and the charge levels, are unchecked. In 15 repeats, a cell with 1.8 times the atoms changed r²SCAN's binding by 0.025 eV (3%) on average, and by up to 0.08 eV (20%) for a charged dopant in GaAs. In 5, a longer line changed it by 0.016 eV (1%) on average. In 29 random cases, two searches from different seeds, one twice as wide and neither with exchanges of atoms, gave main values within 0.05 eV in 25. For a vacancy and an interstitial in SiC they differed by 0.6 and 0.7 eV (19 and 66%). In 6 cases the energy at some charge differed by over 0.1 eV, so the other charges and the levels are less sure. On 67 bindings in 14 semiconductors, r²SCAN in VASP differed by 0.024 eV (2%) on average, and at most by 0.18 eV (43%), for Cu in InP. That leaves out five in which VASP ended in another spin state, and those in which it gave no value. In 58 tests of r²SCAN, PBEsol and RPBE on small cells, these settings gave forces within 0.5% of those at 600 eV with the default cores.", "doubts": ["Some of these results are doubtful; see the notes after them."], "charge": {"at_the_core": -1, "in_the_perfect_crystal": -1}, "binding_energy_eV": {"r²SCAN": 0.07, "HSE06": 0.07, "dielectric-dependent r²SCAN hybrid": 0.07}, "agreement": "All find attraction. They span 0.00 eV, or 0% of their mean size.", "by_charge": {"+1": {"r²SCAN at the core": "leaves holes in a band", "r²SCAN in the perfect crystal": "leaves holes in a band"}, "0": {"r²SCAN at the core": "leaves holes in a band", "r²SCAN in the perfect crystal": "leaves holes in a band"}, "−1": {"r²SCAN at the core": "4 Ge at 2.10–2.19 Å, 0.0 μB", "r²SCAN in the perfect crystal": "4 Ge at 2.15 Å, 0.0 μB", "binding_eV": {"r²SCAN": 0.07, "HSE06": 0.07}}}, "charge_levels": {"about": "Transitions between the charges that count, in eV above the perfect crystal's valence edge, so with no shallow, hydrogen-like ones. HSE06 has only the charges that r²SCAN makes stable in or near its gap, at the core or in the crystal. The core's are given only within the window in which the clean core stays neutral, as judged by the clean array's bands and by opening a bond to trap two carriers.", "r²SCAN": {"crystal's_gap": 0.34, "in_the_perfect_crystal": "none found", "window": [0.05, 0.15], "at_the_core": "none found", "binding_eV_with_the_Fermi_level_at_the_window's_ends": [0.07, 0.07]}, "HSE06": {"crystal's_gap": 0.77, "in_the_perfect_crystal": "none found", "window": [0.17, 0.42], "at_the_core": "none found", "binding_eV_with_the_Fermi_level_at_the_window's_ends": [0.07, 0.07]}}, "by_place": {"about": "r²SCAN's binding at each unlike place that it relaxed, with the charge −1 there and in the perfect crystal.", "columns": ["x from the core's middle (Å)", "y", "the clean site's volume (% over the crystal's)", "nearest atoms", "binding (eV)"], "rows": [[-4.3, 0.5, -3.3, "4 Ge at 2.10–2.19 Å", 0.07], [1.9, -3.9, -3.1, "4 Ge at 2.10–2.19 Å", 0.06], [3.0, 0.4, -0.3, "4 Ge at 2.10–2.21 Å", 0.01], [4.2, -2.9, 0.4, "4 Ge at 2.15–2.16 Å", -0.02], [-9.8, -10.3, 0.3, "4 Ge at 2.15 Å", -0.02, "between the dislocations"], [0.8, -0.6, 5.5, "4 Ge at 2.10–2.38 Å", -0.29], [0.7, -2.9, 5.5, "4 Ge at 2.15–2.20 Å", -0.31]]}, "structures_in_r²SCAN": {"about": "Of the main states. Atoms are given in Å from the guest, with z along the line, and at the core y normal to {111}. The crystal's nearest neighbours are 2.46 Å apart. A Löwdin charge depends on its basis, and suits only a comparison of the two places.", "clean_core": {"period_ang": 8.03, "in_8.03_ang_of_line": {"rings_of_3_4_5_or_7_atoms": {"5": 4, "7": 8}, "atoms_without_their_four_usual_neighbours": {}}, "shortest_and_longest_bonds_ang": {"Ge–Ge": [2.4, 2.64]}, "least_and_greatest_bond_angle_deg": [92, 126]}, "at_the_core": {"ang_from_the_core's_middle": 4.3, "clean_site's_Voronoi_volume_percent_over_the_crystal's": -3.3, "clean_site's_neighbours": {"Ge": 4}, "electron's_potential_energy_at_the_clean_site_over_the_far_atoms'_eV": 0.1, "nearest_atoms": "4 Ge at 2.10–2.19 Å", "ang_off_its_site": 0.03, "host_atoms_that_moved_over_0.3_bonds": 0, "Lowdin_charge_e": -0.58, "moment_added_to_the_cell_muB": 0.0, "charge_correction_eV": 0.03, "atoms": ["B 0.00 0.00 0.00", "Ge -1.96 -0.74 0.10", "Ge 1.07 -0.74 -1.66", "Ge 0.05 2.16 -0.26", "Ge 1.15 -0.69 1.73", "Ge 3.41 0.13 1.03", "Ge 3.37 0.08 -1.58", "Ge 1.41 -3.21 -1.31", "Ge -1.08 3.22 1.68", "Ge -3.29 -0.03 -1.90", "Ge -2.06 -3.22 0.46", "Ge -3.28 -0.03 2.05", "Ge 0.20 0.00 3.94", "Ge 0.20 0.01 -3.94", "Ge -1.07 3.21 -2.24", "Ge 2.27 3.32 -0.58", "Ge 1.37 -3.13 2.59"]}, "in_the_perfect_crystal": {"nearest_atoms": "4 Ge at 2.15 Å", "ang_off_its_site": 0.0, "host_atoms_that_moved_over_0.3_bonds": 0, "Lowdin_charge_e": -0.58, "moment_added_to_the_cell_muB": 0.0, "charge_correction_eV": 0.04, "atoms": ["B 0.00 0.00 0.00", "Ge 0.00 2.15 0.00", "Ge -2.03 -0.72 0.00", "Ge 1.01 -0.72 1.76", "Ge 1.01 -0.72 -1.76", "Ge -1.12 3.21 -1.95", "Ge -3.40 -0.01 -1.95", "Ge -1.12 3.21 1.95", "Ge -3.40 -0.01 1.95", "Ge 2.25 3.21 0.00", "Ge -2.28 -3.19 0.00", "Ge 3.39 -0.01 -1.97", "Ge 3.39 -0.01 1.97", "Ge 1.14 -3.19 1.97", "Ge 1.14 -3.19 -1.97", "Ge 0.01 -0.01 3.93", "Ge 0.01 -0.01 -3.93"]}}, "notes_on_the_results": {"doubts": ["In r²SCAN the clean cell would itself take up charge at that Fermi level, so the neutral line isn't the true reference there.", "Our DFT code warned of gap_may_close in HSE06 and the dielectric-dependent r²SCAN hybrid."]}, "run_times": ["r²SCAN relaxation of the host alone in the dipole's cell, with a search for lower electronic states, in our DFT code (576 atoms): 391 s on 32 vCPUs (AMD EPYC).", "a search of a defect's sites and shapes, with the learned potential PET-MAD, 2 runs (576 atoms): 164 to 320 s each on 16 vCPUs (AMD EPYC).", "r²SCAN relaxation of the defect in the dipole's cell, with a search for lower electronic states, in our DFT code, 13 runs (576 atoms): 581 to 924 s each on 32 vCPUs (AMD EPYC, Intel Xeon).", "relaxations with a learned potential, and not DFT, 6 runs (576 atoms): 4 to 7 s each on one shared H100.", "HSE06 single point of the defect in the dipole's cell, with a search for lower electronic states, in our DFT code (576 atoms): 52 s on one H200.", "HSE06 single point of the host alone in the dipole's cell, with a search for lower electronic states, in our DFT code (576 atoms): 47 s on one H200.", "r²SCAN relaxation of carriers that the clean core traps, in the dipole's cell, with a search for lower electronic states, in our DFT code, 2 runs (576 atoms): 489 to 642 s each on 32 vCPUs (AMD EPYC).", "dielectric-dependent r²SCAN hybrid single point of the defect in the dipole's cell, with a search for lower electronic states, in our DFT code (576 atoms): 62 s on one H200.", "dielectric-dependent r²SCAN hybrid single point of the host alone in the dipole's cell, with a search for lower electronic states, in our DFT code (576 atoms): 63 s on one H100.", "r²SCAN relaxation of the host alone in the perfect supercell, with a search for lower electronic states, in our DFT code (576 atoms): 359 s on 32 vCPUs (AMD EPYC).", "r²SCAN relaxation of the defect in the perfect supercell, with a search for lower electronic states, in our DFT code, 3 runs (576 atoms): 363 to 486 s each on 32 vCPUs (AMD EPYC).", "HSE06 single point of the defect in the perfect supercell, with a search for lower electronic states, in our DFT code (576 atoms): 48 s on one H200.", "HSE06 single point of the host alone in the perfect supercell, with a search for lower electronic states, in our DFT code (576 atoms): 46 s on one H200.", "dielectric-dependent r²SCAN hybrid single point of the defect in the perfect supercell, with a search for lower electronic states, in our DFT code (576 atoms): 58 s on one H200.", "dielectric-dependent r²SCAN hybrid single point of the host alone in the perfect supercell, with a search for lower electronic states, in our DFT code (576 atoms): 62 s on one H200."]}